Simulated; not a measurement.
{"formula": "GeSiO4", "space_group": "P3_121", "property": "point defect", "of": {"defect": "Ge on Si's site"}, "method": {"name": "HSE06 supercell at one k-point, with the atoms held where r²SCAN left them after a search in PBEsol, and corrected for its size", "program": "VASP 6.6.1, with our DFT code for the band gap and the permittivities, and pydefect 0.10.1 for the correction", "known_error": "This sort of defect wasn't checked systematically, but donors' levels deeper than 0.1 eV were 0.3 eV from measured ones on average, and anion vacancies' 0.5 eV."}, "notes": ["Charges from +2 to −2 were calculated, in a supercell of 72 atoms whose images lie 9.9 Å apart. There, at one mean-value k-point, away from Γ, VASP relaxed 15 defect structures with PBEsol, and then, with r²SCAN, the best at each charge that the defect held. A relaxation stops, often at its first step in the second functional, once it is predicted to gain under 4 meV more in the first or 8 meV in the second, and that gain is counted. One that runs out of steps may have up to 50 meV left. The size correction (after Kumagai and Oba) uses a static permittivity of 5.1 to 5.3 by axis.", "An electron that might trap itself beside it wasn't sought.", "The remaining notes are on the crystal's structure and ground state.", "The gap in r²SCAN is typically 20 to 30% too narrow, by our tests."], "caution": "Some of these results are doubtful; see the notes after them.", "structure": {"cell": {"a": 4.95, "c": 11.063}, "sites": [["Ge", "3a", 0.4577, 0, "1/3"], ["Si", "3b", 0.4588, 0, "5/6"], ["O", "6c", 0.1063, 0.7015, 0.2791], ["O", "6c", 0.1254, 0.7195, 0.7867]], "relaxed_in": "r²SCAN", "starting_structure": "an ordered model of a disordered alloy, made by putting other elements into a structure from the Materials Project or the Crystallography Open Database and relaxing it with the learned potential PET-OMat"}, "values": {"stable_charges": null, "transition_levels": null}, "ground_state": {"method": "r²SCAN", "program": "our DFT code", "energy_above_hull_meV_per_atom": 41, "magnetic_order": "none"}, "notes_on_the_results": {"notes": ["VASP then ran HSE06 on four of the defect's structures and on the perfect cell, with the atoms held. Those are the states that were stable in r²SCAN or might become so, and the hybrid hasn't tested any other charge. The valence-band top is the perfect cell's highest level, moved by r²SCAN's step from its k-point to the true top, and the gap of 6.5 eV is HSE06's by our DFT code.", "Its levels in HSE06 aren't settled, since the study in r²SCAN, with self-interaction taken out, traps a hole on it, and the hybrid binds it less than that study does, and by under 0.6 eV if at all, on a structure from that study.", "Counting from the valence-band top, the study from r²SCAN's energies, in the same gap, has (+1/0) at 0.81 eV; (0/−2) at 5.97 eV. That study's energy at a charge of +1 isn't plain r²SCAN's, whose self-interaction tends to spread a carrier. The trapped hole's energy is taken from its orbital, as calculated in the same structure without that carrier. Not all of that study's levels are settled.", "These further numbers aren't settled. By HSE06's own states, at +1, 0, −1 and −2, (+1/0) lies 0.09 eV inside the valence band, and (0/−2) lies 0.45 eV below the conduction-band bottom."]}, "run_times": {"this_property": ["Our DFT code, r²SCAN single point (18 atoms, 50 k-points): 7 s on 4 vCPUs (AMD EPYC).", "Our DFT code, HSE06 single point with band energies (18 atoms, 36 k-points, bands at 1 k-point): 31 s on 16 vCPUs (AMD EPYC).", "Our DFT code, r²SCAN single point with band energies (18 atoms, 108 k-points, bands at 4 k-points): 14 s on 4 vCPUs (AMD EPYC).", "Our DFT code, r²SCAN DFPT Γ-point phonons, permittivity and Born charges with their ground state (18 atoms, 50 k-points, 50-point k-mesh for the density and further k-points of its own for the field's response): 34 s on 16 vCPUs (AMD EPYC).", "pydefect, finite-size charge corrections, 22 runs: 2 to 3 s each on 4 vCPUs, summing to 50 s.", "Its runs, timed or not, include those on the perfect crystal, and the semilocal search for the defect's structures."]}}